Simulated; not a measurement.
{"formula": "LiPd2O4", "space_group": "Imma", "property": "magnetic ordering temperature, exchange couplings and magnons", "method": {"name": "r²SCAN fit to collinear orders' energies, with a classical Monte Carlo", "program": "The DFT code and UppASD 6.0.2", "known_error": "On insulators in our tests, it came within a quarter of the measured ordering temperature for 8 of 17, and was mostly too high."}, "notes": ["The couplings are from the energies of collinear orders, with the relaxed crystal held. 15 runs were made, in cells of up to 28 atoms. The k-meshes have 64 to 125 points.", "The magnons are from linear spin-wave theory without anisotropy.", "The Curie–Weiss temperature is much rougher than an ordering temperature, and can have the wrong sign where couplings compete.", "A coupling's neighbours are the number of such pairs that an atom of its first site has, on average.", "With the same couplings, quantum spins S would have mean-field and Curie–Weiss temperatures (S + 1)/S times as large as these classical ones.", "An element's sites are numbered as they come in the structure.", "The remaining notes are on the crystal's structure and ground state.", "r²SCAN can choose the wrong magnetic order, or give one to a crystal that really has none."], "caution": "The crystal's structure or ground state is in some doubt; see the notes after the results.", "structure": {"cell": {"a": 5.935, "b": 5.987, "c": 8.995}, "sites": [["Li", "4e", 0, 0.25, 0.6398], ["Pd", "4a", 0, 0, 0], ["Pd", "4c", 0.25, 0.25, 0.25], ["O", "8h", 0, 0.0228, 0.2224], ["O", "8i", 0.2255, 0.25, 0.9954]], "relaxed_in": "r²SCAN", "starting_structure": "a calculated one from the Alexandria database"}, "values": {"neel_temperature_K": 47, "mean_field_temperature_K": 62, "curie_weiss_temperature_K": -37, "model_keeps_the_order": true, "magnon_bandwidth_meV": 40, "fastest_magnon_speed_km_per_s": 17, "slowest_magnon_speed_km_per_s": 11, "mean_spins_with_what_they_induce_μB": {"Pd2": 1.0}, "chief_couplings": [{"pair": "Pd2–Pd2", "distance_Å": 2.97, "neighbours": 2, "spins": "parallel", "J_meV": 1.8}, {"pair": "Pd2–Pd2", "distance_Å": 5.93, "neighbours": 2, "spins": "parallel", "J_meV": -0.14}, {"pair": "Pd2–Pd2", "distance_Å": 5.99, "neighbours": 2, "spins": "parallel", "J_meV": -0.08}, {"pair": "Pd2–Pd2", "distance_Å": 6.16, "neighbours": 4, "spins": "opposed", "J_meV": -2.96}, {"pair": "Pd2–Pd2", "distance_Å": 6.16, "neighbours": 4, "spins": "opposed", "J_meV": -0.23}]}, "ground_state": {"method": "r²SCAN", "program": "dft", "energy_above_hull_meV_per_atom": 37, "magnetic_order": "antiferromagnetic"}, "notes_on_the_results": {"notes": ["They are fitted to E = −Σ J e·e over pairs of unit vectors, so a positive J favours parallel spins. There are 7 couplings, out to 6.7 Å, which take in those of longer bonds. Of the couplings, 2 are too small to tell from none, and taken as none. The fit misses the energies by 0.07 meV per spin, where those energies span 16 meV per spin.", "All of one atom's couplings add up to: Pd2 +15.9 meV. In such a sum each counts as positive where it favours this order. In the model, parallel spins lie 13 meV per spin above this order, with the structure held.", "In the model this order is stable against every small turn, so no spiral, canting or other order lies lower.", "The remaining notes are on the crystal's structure and ground state.", "Without a U, the gap in r²SCAN of a compound with moments on an open d shell can be several times too narrow."]}, "run_times": {"this_property": ["r²SCAN single point, 13 runs (28 atoms, spin-polarised): from 11 s to 48 s (both of those: 64 k-points) on 16 vCPUs (Intel Xeon), summing to 4.5 min.", "r²SCAN single point, 2 runs (14 atoms, 5×5×5 k-mesh, spin-polarised): 15 to 20 s each on 4 vCPUs (Intel Xeon).", "UppASD, classical Heisenberg Monte Carlo temperature scan with the model's ground state and spin waves (4 spins and 28 couplings per cell, supercells of some thousands of spins): 23 s on 16 vCPUs (AMD EPYC).", "Together these used 81 vCPU-minutes."]}}